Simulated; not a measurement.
{"formula": "Ba(SCN)Cl", "space_group": "P2_1/m", "property": "Seebeck coefficient against doping and temperature", "of": {"carriers": "holes"}, "method": {"name": "Boltzmann equation at a constant relaxation time, on r²SCAN's bands with spin–orbit coupling", "program": "The DFT code and BoltzTraP2 26.3.1", "known_error": "In our only tests with gaps over 1 eV in r²SCAN, on three oxides and TiCoSb, whose gaps reach 2.2 eV, it fell short of all 14 measured coefficients, typically by a third. Our checks add no k-points between the lines that a note describes, so a value can occasionally be off by several times what they show, above all where many bands cross near an edge, as in a supercell."}, "notes": ["Each mass is that of one parabolic band with as many holes and the same conductivity or Seebeck coefficient.", "While one sign of carrier conducts, the coefficient depends on how the relaxation time changes with energy, and not on its length. The second set of values has scattering in proportion to the density of states, which in doped crystals missed measurements by more, nearly always falling short, and sometimes had the wrong sign.", "Doping only moves the Fermi level in the static crystal's bands, which is crude at 10²¹ per cm³. Phonon drag and polarons are left out, and whether the crystal can be so doped or so heated isn't calculated.", "The remaining notes are on the crystal's structure and ground state.", "The gap in r²SCAN is typically 20 to 30% too narrow, by our tests."], "caution": "Some of these results are doubtful; see the notes after them.", "values": {"net_doping_per_cm3": [1e+18, 1e+19, 1e+20, 1e+21], "seebeck_coefficient_microvolt_per_K": {"300 K": [683, 485, 292, 135], "600 K": [782, 583, 386, 196], "900 K": [816, 618, 420, 223]}, "seebeck_coefficient_with_scattering_by_density_of_states_microvolt_per_K": {"300 K": [618, 420, 226, 74], "600 K": [725, 527, 331, 156], "900 K": [786, 587, 390, 203]}, "seebeck_coefficient_by_axis_microvolt_per_K": {"best conducting": {"300 K": [701, 503, 310, 144], "600 K": [793, 595, 397, 204], "900 K": [824, 626, 427, 229]}, "second": {"300 K": [634, 436, 240, 81], "600 K": [719, 521, 324, 136], "900 K": [763, 565, 367, 173]}, "third": {"300 K": [694, 497, 317, 191], "600 K": [816, 617, 420, 223], "900 K": [830, 631, 432, 229]}}, "conductivity_over_relaxation_time_1e18_per_ohm_m_s": {"300 K": [0.009, 0.09, 0.89, 8.1], "600 K": [0.0077, 0.077, 0.77, 7.3], "900 K": [0.0068, 0.068, 0.67, 6.5]}, "conductivity_over_relaxation_time_by_axis_1e18_per_ohm_m_s": {"best conducting": {"300 K": [0.02, 0.2, 2.0, 20], "600 K": [0.019, 0.19, 1.9, 19], "900 K": [0.017, 0.17, 1.7, 17]}, "second": {"300 K": [0.0072, 0.071, 0.67, 4.0], "600 K": [0.0038, 0.038, 0.37, 2.8], "900 K": [0.0026, 0.025, 0.25, 2.1]}, "third": {"300 K": [0.00034, 0.0034, 0.032, 0.35], "600 K": [0.00038, 0.0038, 0.038, 0.41], "900 K": [0.00038, 0.0038, 0.038, 0.38]}}, "fermi_level_below_the_valence_band_top_eV": {"300 K": [-0.14, -0.08, -0.02, 0.07], "600 K": [-0.34, -0.22, -0.1, 0.03], "900 K": [-0.56, -0.39, -0.21, -0.01]}, "conductivity_mass_in_electron_masses": {"300 K": [3.1, 3.1, 3.2, 3.5], "600 K": [3.7, 3.7, 3.7, 3.9], "900 K": [4.2, 4.2, 4.2, 4.3]}, "seebeck_mass_in_electron_masses": {"300 K": [4.4, 4.4, 4.4, 5.2], "600 K": [4.7, 4.7, 4.7, 4.6], "900 K": [4.1, 4.1, 4.1, 3.9]}, "highest_power_factor_over_relaxation_time_1e10_W_per_m_K2_s": {"300 K": 15, "600 K": 28, "900 K": 32}, "doping_at_that_power_factor_per_cm3": {"300 K": 1e+21, "600 K": 1e+21, "900 K": 1e+21}, "seebeck_coefficient_at_that_power_factor_microvolt_per_K": {"300 K": 135, "600 K": 196, "900 K": 223}, "gap_of_these_bands_eV": 4.49}, "structure": {"cell": {"a": 5.885, "b": 4.647, "c": 8.723, "beta": 99.24}, "sites": [["Ba", "2e", 0.2101, 0.25, 0.3007], ["C", "2e", 0.3965, 0.25, 0.8461], ["N", "2e", 0.5806, 0.25, 0.8102], ["S", "2e", 0.1413, 0.25, 0.8959], ["Cl", "2e", 0.7472, 0.25, 0.4494]], "relaxed_in": "r²SCAN", "starting_structure": "a measured one from the Crystallography Open Database"}, "ground_state": {"method": "r²SCAN", "program": "dft", "energy_above_hull_meV_per_atom": 80, "magnetic_order": "none"}, "notes_on_the_results": {"notes": ["The bands have a gap of 4.49 eV, against a gap of 4.50 eV without spin–orbit coupling.", "Within 0.3 eV of their top, the valence bands have maxima at the zone-boundary point k = (0.5, 0, 0) (one valley), at a point near k = (0.5, 0.2, −0.5) (2 valleys, 0.11 eV lower) and at the zone-boundary point k = (0.5, 0.5, −0.5) (one valley, 0.13 eV lower). Here k is in the reciprocal axes of the conventional cell. Valleys with a barrier of under 15 meV between them count as one. Where two bands cross, the interpolation can make the crossing look like a valley.", "The sums count the calculated bands' states within 1.2 eV of the band edges, with BoltzTraP2's limit on the Fermi function's argument (fd._FD_XMAX) set to 60. For the second set, our script finds the mean squared velocity at each energy in bins of 0.005 meV, on up to eight randomly shifted k-meshes.", "BoltzTraP2 interpolated the bands from 2,346 k-points that symmetry leaves distinct, and misses further points near the edges by about 1 meV. The crystal's lattice planes lie up to 8.6 Å apart, so each k-point near a band edge was put on a line of 16 across the zone, at right angles to those planes. As a check, the sums were repeated with lines of half as many, and with a Fourier series that is smoother from one line to the next, each time with other random shifts. That changes the given tables of Seebeck coefficients and conductivities by 1% or less, with a coefficient's size taken as at least 86 μV/K and at most 500.", "The values without an axis are for grains of all orientations side by side. In so low a symmetry the axes are the conductivity's principal ones, which are found anew at each doping and temperature. It can conduct under 5% as well along the third as it does at best, so the coefficient there is of little use.", "The highest power factor is sought among the dopings of 10¹⁷ to 10²¹ per cm³ that give the coefficient the carriers' own sign, and leave the Fermi level within 0.5 eV of the gap. At 300, 600 and 900 K it is still rising at one of those limits."]}, "run_times": {"this_property": ["r²SCAN+SOC single point with band energies, 2 runs (10 atoms, 36 k-points): 11 s (bands at 53 k-points) and 33 s (bands at 239 k-points) on 16 vCPUs (Intel Xeon).", "r²SCAN+SOC single point with band energies, 9 runs (10 atoms, 36 k-points): from 35 s (bands at 233 k-points) to 89 s (bands at 234 k-points) on 16 vCPUs (Intel Xeon), summing to 9.9 min.", "BoltzTraP2, band interpolation and Boltzmann transport, 3 runs (10 atoms, 10 bands): from 38 s (1,178 irreducible k-points) to 67 s (2,346 irreducible k-points) on 4 vCPUs (AMD EPYC), summing to 2.6 min.", "BoltzTraP2, band interpolation and search for valleys (10 atoms, 10 bands, 252 irreducible k-points): 3 s on 4 vCPUs (AMD EPYC).", "Together these used 3.0 vCPU-hours."]}}